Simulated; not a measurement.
{"formula": "C11H11CuNO7", "space_group": "P-1", "property": "Bader charges", "method": {"name": "r²SCAN+rVV10, with Bader's analysis of the density", "program": "our DFT code", "known_error": "In our tests on over 100 crystals, our DFT code's and VASP's mean charges of an element differed by 0.01 e in the median, and by about 0.3 e at most, in perchlorates, where our DFT code's match a calculation with all the electrons."}, "notes": ["Sites are numbered by element in the order of the structure's list, and are given only where an element's atoms differ by 0.05 e or more.", "A Bader charge is not an oxidation state: in a salt it's usually smaller, and in an alloy it also counts how the atoms share the space.", "Our own script averages the atoms' charges, and gives any maximum of the density on a bond between two like atoms of a non-metal or metalloid to those atoms.", "The remaining notes are on the crystal's structure and ground state.", "r²SCAN binds monovalent Cu in oxides too weakly against divalent Cu and the metal, by about 0.1 eV for each Cu atom in our test against measurement. So it makes Cu₂O unstable against CuO and Cu, though the real one is stable.", "Without a U, the gap in r²SCAN+rVV10 of a compound with moments on an open d shell can be several times too narrow.", "r²SCAN+rVV10 can choose the wrong magnetic order, or give one to a crystal that really has none."], "caution": "The crystal's structure or ground state is in some doubt; see the notes after the results.", "structure": {"cell": {"a": 6.795, "b": 7.5, "c": 13.049, "alpha": 105.55, "beta": 88.67, "gamma": 116.72}, "sites": [["N", "2i", 0.2126, 0.3354, 0.2078], ["H", "2i", 0.0596, 0.7079, 0.4999], ["H", "2i", 0.1732, 0.5648, 0.0962], ["H", "2i", 0.1944, 0.5067, 0.9004], ["H", "2i", 0.1671, 0.8811, 0.4401], ["H", "2i", 0.243, 0.2093, 0.7929], ["H", "2i", 0.2748, 0.4973, 0.6906], ["H", "2i", 0.2984, 0.7197, 0.6969], ["H", "2i", 0.2861, 0.9705, 0.8794], ["H", "2i", 0.3247, 0.2436, 0.5578], ["H", "2i", 0.3308, 0.8864, 0.0452], ["H", "2i", 0.4009, 0.192, 0.6518], ["Cu", "2i", 0.1588, 0.5515, 0.3206], ["C", "2i", 0.2126, 0.4048, 0.9406], ["C", "2i", 0.202, 0.4386, 0.0487], ["C", "2i", 0.2425, 0.2352, 0.8786], ["C", "2i", 0.2285, 0.3071, 0.1008], ["C", "2i", 0.1959, 0.2362, 0.3693], ["C", "2i", 0.267, 0.1038, 0.9265], ["C", "2i", 0.2661, 0.139, 0.0385], ["C", "2i", 0.2412, 0.2101, 0.2545], ["C", "2i", 0.3009, 0.014, 0.0912], ["C", "2i", 0.296, 0.0526, 0.2], ["C", "2i", 0.3452, 0.9241, 0.2564], ["O", "2i", 0.2141, 0.5943, 0.7193], ["O", "2i", 0.1334, 0.3749, 0.4095], ["O", "2i", 0.1758, 0.7636, 0.4544], ["O", "2i", 0.1816, 0.7452, 0.2453], ["O", "2i", 0.2127, 0.1223, 0.4182], ["O", "2i", 0.3796, 0.3012, 0.6338], ["O", "2i", 0.4651, 0.0073, 0.6993]], "relaxed_in": "r²SCAN+rVV10", "starting_structure": "a measured one from the Crystallography Open Database"}, "values": {"mean_charges_e": {"N": -1.29, "H": 0.39, "Cu": 1.25, "C": 0.4, "O": -1.24}, "charges_of_unlike_sites_e": {"H1": 0.64, "H2": 0.12, "H3": 0.09, "H4": 0.65, "H5": 0.1, "H6": 0.63, "H7": 0.62, "H8": 0.08, "H9": 0.62, "H10": 0.07, "H11": 0.62, "C1": -0.03, "C2": -0.04, "C3": -0.02, "C4": 0.48, "C5": 1.75, "C6": -0.04, "C7": -0.01, "C8": 0.58, "C9": -0.01, "C10": 0.0, "C11": 1.79, "O1": -1.25, "O2": -1.21, "O3": -1.21, "O4": -1.22, "O5": -1.26, "O6": -1.26, "O7": -1.25}, "mean_basin_volumes_Å3": {"N": 13.0, "H": 3.7, "Cu": 9.9, "C": 8.8, "O": 17.2}}, "ground_state": {"method": "r²SCAN+rVV10", "program": "our DFT code", "energy_above_hull_meV_per_atom": 163, "magnetic_order": "antiferromagnetic"}, "notes_on_the_results": {"notes": ["The remaining notes are on the crystal's structure and ground state.", "The crystal's relaxation moved far from the starting structure.", "Its volume ends 6% smaller than in the measured structure from which it began. The calculation leaves out thermal and zero-point expansion."]}, "run_times": {"this_property": ["Our DFT code, r²SCAN+rVV10 single point with Bader charges (124 atoms, 48 k-points, spin-polarised): 5.0 min on 16 vCPUs (AMD EPYC)."]}}